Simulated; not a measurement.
{"reaction": "[Au(OH)₃(H₂O)] + 2 H⁺ + 2 e⁻ ⇌ [Au(OH)(H₂O)] + 2 H₂O", "what": "Reduction of Au(III) with only water's ligands, at a net charge of 0, to Au(I), with a proton for each electron", "about": "An equilibrium in water at 25 °C and infinite dilution, of the sort that decides what wet etches, cleans and polishes dissolve and keep in solution. A complex here has one central atom, and is given in its lowest form found, with whatever number of bound waters that has. Ions and ligands are crossed to fill series, so many of these species would really precipitate, polymerise or react further, or form too slowly to be seen, and none of that is considered.", "series": ["Reduction of M(III) with only water's ligands, at a net charge of 0, to M(I), with a proton for each electron", "Reduction of Au(III) with only water's ligands, at a net charge of q, to Au(I), with a proton for each electron"], "method": {"solvent": "There are two models of the water, both inside a continuum. The fuller one gives each solute 12 explicit outer waters, beyond any that are bound to its centre. The other has no outer waters. The continuum has no hydrogen bonds, and hydrates small or highly charged ions too weakly, so without outer waters a reaction that neutralises charge is often too favourable by many powers of ten.", "structures": "The learned potential OrbMol-v2, with a cheap continuum and corrections from DFT, searched the number of bound waters, the donors, the protons' places, the shape and the conformation. The lowest forms were then relaxed in B3LYP-D4 by PySCF, in C-PCM water with SMD's radii, with def2-SVP on H to F, def2-TZVP on heavier atoms (less the main groups' f functions), and diffuse functions on N, chalcogens and halogens. They were ranked by their free energy in ωB97M-V, the main method, less 8 kJ/mol for each bound water, which is our estimate of its gain from outer waters. The lowest was given outer waters, as were any close second and any likely form with one or two more bound waters, which may last only among outer ones. The lowest of those was then taken, by that method and the potential's vibrations, or by DFT's own where those were in doubt. It's used in every method. The model with no outer waters uses the form from which that cluster was begun, which needn't be its own lowest. Except under its clusters, a species is described below as it is with no outer waters.", "outer_waters": "The learned potential searched about 250 arrangements of the outer waters on that form, and B3LYP-D4 relaxed the whole of the likeliest cluster in which the solute keeps its protons and ligands. Its vibrations are from one-sided differences of DFT's forces, less the potential's estimate of their anharmonic error. A solute X has the chemical potential of X(H₂O)₁₂, less that of (H₂O)₁₂ at a twelfth of the liquid's concentration. One minimum so stands for the liquid's many arrangements. Bound waters may come off as it relaxes, which leaves more than 12 outer ones, and those further ones are subtracted at water's own chemical potential. The solute's conformation isn't searched again among the waters, so it may keep an inner hydrogen bond that they would really open. A free ligand, or an ion with only water's ligands, usually has the mean of two or three independent searches. Any CCSD(T) value with outer waters is ωB97M-V's, plus what CCSD(T) changes in the reaction without them, in which each proton is for this counted as H₃O⁺ less H₂O. There is none if a species has another form among the waters.", "free_energies": "All methods share the terms for nuclear motion: a rigid rotor with B3LYP-D4's unscaled harmonic vibrations, from differences of its forces, with Grimme's free-rotor entropy for modes under about 100 cm⁻¹. Small imaginary wavenumbers, which waters' nearly free turns often give, count as real. The terms include the spin's multiplicity and the symmetry number, which for a complex and its clusters is that of its donors on the nearest ideal polyhedron, halved if it's chiral and its ligand isn't. A linear complex has the whole molecule's, if that is larger. Other forms, conformers and orbital degeneracy aren't counted. Solutes are at 1 mol/L, and water is the pure liquid.", "energies": "Final energies are single points by PySCF, in the def2-TZVPD basis with density fitting, in SMD's continuum of water at 25 °C, with SMD18's radii for Br and I and at least 2 Å for each metal. Elements past Kr have def2's scalar-relativistic core potentials, and there is no other relativity, no spin–orbit coupling and no counterpoise correction. The second continuum is C-PCM, with 1.2 times the van der Waals radii (1.32 Å for H, and at least 2.4 Å for metals) and no surface tensions. The values in a vacuum are on the same structures. There most ions with two or more negative charges don't bind their last electrons, which only the basis holds in. CCSD(T) is a composite estimate of its basis limit in a vacuum, with ωB97M-V's solvation energy added: Hartree–Fock in quadruple zeta, MP2's correlation extrapolated from triple and quadruple zeta (both by PySCF), and Psi4's DLPNO-CCSD(T) less its local MP2 in triple zeta, with its normal cut-offs, but for a tight one on pairs and looser ones on triples. The bases are jun-cc-pV(n+d)Z for H, B to F and Al to Cl, cc-pwCVnZ for the d block, and aug-cc-pwCVnZ less its highest diffuse shell for the heavier p block, with core potentials from Cu on. The d block's outer cores and the heavier p block's d shells are correlated, and other cores are frozen. On 14 small reactions of ours, the local approximation was 0.014 eV (0.6% of their mean size) from canonical CCSD(T) on average, and at most 0.04 eV (3%), and bound every complex a little too weakly.", "water": "With outer waters, a water molecule's chemical potential is the step from (H₂O)₁₂ to (H₂O)₁₃, by the means of about 16 searches of each. Without them, it's that of one molecule in the continuum, at 55.34 mol/L.", "electrons": "The electron is at the standard hydrogen electrode, with H₂ gas at 1 bar calculated in the same method.", "properties": "Charges, spins and Wiberg's bond orders are of ωB97M-V's orbitals in SMD, in intrinsic atomic orbitals that are built on the free atoms' Hartree–Fock orbitals. The frontier levels are that calculation's too, where the lowest empty one is often a diffuse state, and the dipole is about the centre of mass.", "tests": "Of 464 species that were searched again with twice the starts, 13 came out over 14 kJ/mol lower with outer waters, which is 2.5 powers of ten in a constant, and 13 as much higher. The largest fall was 25 kJ/mol. Of 925 searches of outer waters on ions that had several, 1 ended over 25 kJ/mol above their middle one, or the lower of two. Such a stray is left out, but wouldn't be noticed in a complex with a ligand, which nearly always has only one. In 189 reactions with no outer waters, ωB97M-V/def2-QZVPPD was 2.9 kJ/mol from the main method on average (4.2% of their free energies' mean size). In 189 reactions with no outer waters, ωB97M-V by Psi4 was 0.9 kJ/mol from the main method on average (1.3% of their free energies' mean size).", "runs": "The runs below include those on rival forms, whose warnings needn't apply to the forms that are used."}, "results": [{"model": "with 12 outer waters", "equation": "[Au(OH)₃(H₂O)] + 2 H⁺ + 2 e⁻ ⇌ [Au(OH)(H₂O)] + 2 H₂O", "known_error": "Against 76 potentials that were measured, or follow from measured constants, ωB97M-V's values with 12 outer waters were 0.20 V off on average (34% of their mean size), with a mean error of +0.12. The other methods' average misses were: PBE0-D3(BJ) 0.19, r²SCAN-D4 0.31, CCSD(T) 0.08 (on 12). Between like-charged cases that differ only in the ion or the ligand, the 104 changes were off by 35% of their measured mean size, and 96% of the 83 of 0.2 V or more had the right sign. Within one oxidation state, the 46 changes were off by 14% of their measured mean size, and 100% of the 35 of 0.2 V or more had the right sign. The check of ωB97M-V, whose marks were 0.3 V, 50% and 85%, was passed. For the 4 with this case's charges, the mean error was +0.08. For the 47 with only water's ligands, the mean error was +0.14, with a standard deviation of 0.27. Too few have this ion to give an error for those.", "scatter": "Independent searches of one solute's outer waters scatter by about 6 kJ/mol, which here is a standard deviation of about 0.02 in the value.", "standard potential against the hydrogen electrode, in V": {"ωB97M-V": 1.25, "PBE0-D3(BJ)": 1.22, "r²SCAN-D4": 0.97, "CCSD(T)": 1.25}, "agreement": "The 4 methods agree in sign, and span 0.28, or 22% of ωB97M-V's value. They share the structures and the model of the water, whose errors aren't in that spread."}, {"model": "with no outer waters", "equation": "[Au(OH)₃(H₂O)] + 2 H⁺ + 2 e⁻ ⇌ [Au(OH)(H₂O)] + 2 H₂O", "known_error": "Against 76 potentials that were measured, or follow from measured constants, ωB97M-V's values with no outer waters were 0.47 V off on average (83% of their mean size), with a mean error of +0.43. The other methods' average misses were: PBE0-D3(BJ) 0.36, r²SCAN-D4 0.27, LC-ωPBE-D3(BJ) 0.44, CCSD(T) 0.29 (on 12). Between like-charged cases that differ only in the ion or the ligand, the 104 changes were off by 29% of their measured mean size, and 99% of the 83 of 0.2 V or more had the right sign. Within one oxidation state, the 46 changes were off by 18% of their measured mean size, and 100% of the 35 of 0.2 V or more had the right sign. The check of ωB97M-V, whose marks were 0.3 V, 50% and 85%, was missed. For the 4 with this case's charges, the mean error was +0.25. For the 47 with only water's ligands, the mean error was +0.43, with a standard deviation of 0.37. Too few have this ion to give an error for those.", "standard potential against the hydrogen electrode, in V": {"ωB97M-V": 1.35, "PBE0-D3(BJ)": 1.3, "r²SCAN-D4": 1.04, "LC-ωPBE-D3(BJ)": 1.29, "CCSD(T)": 1.35}, "agreement": "The 5 methods agree in sign, and span 0.31, or 23% of ωB97M-V's value. They share the structures and the model of the water, whose errors aren't in that spread.", "in_another_continuum": {"ωB97M-V in C-PCM": 1.36}}], "change_per_unit_of_pH_V": -0.059, "free_energy's_parts_kJ_per_mol, with H₂ as the reductant": {"ωB97M-V energy in a vacuum": -214.5, "ωB97M-V SMD solvation": -44.3, "B3LYP-D4 nuclear motion, with spin and symmetry": -1.9, "total with no outer waters": -260.6, "ωB97M-V change to the model with outer waters": 19.1, "total with 12 outer waters": -241.5}, "species": [{"species": "[Au(OH)₃(H₂O)]", "spin": "singlet", "spins_tried": ["singlet"], "coordination_number": 4, "shape": "square planar", "opposite_each_other": ["H₂O and OH", "OH and OH"], "bonds_to_the_centre": [{"donor": "OH", "B3LYP-D4_lengths_Å": [1.955, 1.993, 1.994], "ωB97M-V_bond_orders": [0.57, 0.45, 0.45]}, {"donor": "H₂O", "B3LYP-D4_lengths_Å": [2.088], "ωB97M-V_bond_orders": [0.26]}], "ωB97M-V_charges_e": {"Au": 1.47, "OH, on average": -0.56, "H₂O": 0.2}, "most_positive_proton": {"on": "O", "ωB97M-V_charge_e": 0.456, "B3LYP-D4_bond_length_Å": 0.976}, "ωB97M-V_levels_eV": {"highest filled": -10.305, "lowest empty": -0.446}, "ωB97M-V_dipole_D": 6.74, "ωB97M-V_SMD_solvation_energy_kJ_per_mol": -114.3, "CCSD_T1_diagnostic": 0.0177, "B3LYP-D4_zero_point_energy_kJ_per_mol": 169.8, "symmetry_number": 2, "searched": {"relaxations by the learned potential": 264, "constitutions ranked by DFT": 4, "forms that DFT began to relax": 5}, "B3LYP-D4_harmonic_wavenumbers_cm⁻¹": "62 99 163 174 179 206 216 227 238 428 554 563 601 638 794 947 973 1037 1575 3683 3740 3756 3768 3772", "B3LYP-D4_atoms_Å": "Au 0.000 0.000 0.000; O -1.386 1.232 0.730; O 1.319 -1.255 -0.813; O -0.555 0.619 -1.915; O 0.461 -0.575 1.810; H 0.166 0.461 -2.554; H 2.201 -0.883 -0.650; H 1.112 -1.289 1.692; H -1.373 1.138 1.696; H -0.756 1.573 -1.957", "its_clusters_with_outer_waters": [{"hydrogen_bonds_given_to_the_outer_waters": 4, "hydrogen_bonds_taken_from_them": 5, "ωB97M-V_charge_on_them_e": -0.01, "B3LYP-D4_bonds_to_the_centre_Å": {"OH": [1.962, 1.997, 2.007], "H₂O": [2.063]}, "ωB97M-V_chemical_potential_less_that_with_no_outer_waters_kJ_per_mol": -5.4}, {"hydrogen_bonds_given_to_the_outer_waters": 5, "hydrogen_bonds_taken_from_them": 6, "ωB97M-V_charge_on_them_e": -0.05, "B3LYP-D4_bonds_to_the_centre_Å": {"OH": [1.978, 1.996, 2.006], "H₂O": [2.042]}, "ωB97M-V_chemical_potential_less_that_with_no_outer_waters_kJ_per_mol": -20.0}, {"hydrogen_bonds_given_to_the_outer_waters": 5, "hydrogen_bonds_taken_from_them": 5, "ωB97M-V_charge_on_them_e": 0.0, "B3LYP-D4_bonds_to_the_centre_Å": {"OH": [1.98, 1.998, 2.007], "H₂O": [2.054]}, "ωB97M-V_chemical_potential_less_that_with_no_outer_waters_kJ_per_mol": -14.0}], "the_first_cluster's_B3LYP-D4_atoms_Å": "Au 0.000 0.000 0.000; O -1.583 1.058 0.634; O 1.552 -1.073 -0.656; O -0.017 1.147 -1.714; O -0.108 -1.039 1.661; H 0.834 1.168 -2.286; H 2.317 -0.444 -0.689; H 0.576 -1.739 1.615; H -1.720 0.844 1.572; H -0.332 2.079 -1.501; O -2.175 0.154 -3.253; H -1.372 0.521 -2.827; H -2.845 0.224 -2.538; O -1.139 3.333 -0.784; H -1.386 2.715 -0.055; H -1.978 3.462 -1.294; O -1.125 -2.255 -3.968; H -1.293 -2.375 -4.914; H -1.590 -1.412 -3.728; O 2.021 1.027 -3.258; H 1.888 0.072 -3.494; H 1.893 1.559 -4.081; O 1.216 4.672 -0.422; H 1.593 4.834 -1.300; H 0.330 4.274 -0.594; O 2.527 2.633 0.867; H 3.192 3.038 1.442; H 2.089 3.392 0.405; O 3.564 0.809 -0.922; H 3.228 1.500 -0.301; H 3.185 1.046 -1.793; O -3.578 3.328 -2.041; H -3.515 3.242 -3.005; H -3.748 2.411 -1.716; O 1.524 -1.640 -3.329; H 1.477 -1.529 -2.346; H 0.604 -1.863 -3.601; O -3.701 0.772 -1.005; H -4.457 0.349 -0.573; H -2.973 0.811 -0.326; O 1.662 2.555 -5.511; H 1.854 3.489 -5.328; H 0.735 2.552 -5.801; O 2.017 -2.952 1.181; H 1.942 -2.328 0.409; H 1.667 -3.796 0.858"}, {"species": "[Au(OH)(H₂O)]", "spin": "singlet", "coordination_number": 2, "shape": "linear", "opposite_each_other": ["H₂O and OH"], "bonds_to_the_centre": [{"donor": "OH", "B3LYP-D4_lengths_Å": [1.995], "ωB97M-V_bond_orders": [0.5]}, {"donor": "H₂O", "B3LYP-D4_lengths_Å": [2.1], "ωB97M-V_bond_orders": [0.26]}], "ωB97M-V_charges_e": {"Au": 0.5, "H₂O": 0.17, "OH": -0.67}, "most_positive_proton": {"on": "O", "ωB97M-V_charge_e": 0.45, "B3LYP-D4_bond_length_Å": 0.974}, "ωB97M-V_levels_eV": {"highest filled": -9.553, "lowest empty": 0.757}, "ωB97M-V_dipole_D": 8.95, "ωB97M-V_SMD_solvation_energy_kJ_per_mol": -96.9, "CCSD_T1_diagnostic": 0.0157, "B3LYP-D4_zero_point_energy_kJ_per_mol": 98.1, "symmetry_number": 1, "searched": {"relaxations by the learned potential": 264, "constitutions ranked by DFT": 4, "forms that DFT began to relax": 7}, "B3LYP-D4_harmonic_wavenumbers_cm⁻¹": "79 164 169 411 542 563 742 870 1584 3718 3779 3784", "B3LYP-D4_atoms_Å": "Au 0.000 0.000 0.000; O -2.030 -0.459 0.284; O 1.930 0.440 -0.245; H -2.179 -1.056 1.039; H 2.142 0.259 -1.174; H -2.567 0.333 0.465", "its_clusters_with_outer_waters": [{"hydrogen_bonds_given_to_the_outer_waters": 2, "hydrogen_bonds_taken_from_them": 3, "ωB97M-V_charge_on_them_e": -0.01, "B3LYP-D4_bonds_to_the_centre_Å": {"OH": [2.014], "H₂O": [2.068]}, "ωB97M-V_chemical_potential_less_that_with_no_outer_waters_kJ_per_mol": -11.9}, {"hydrogen_bonds_given_to_the_outer_waters": 3, "hydrogen_bonds_taken_from_them": 3, "ωB97M-V_charge_on_them_e": 0.01, "B3LYP-D4_bonds_to_the_centre_Å": {"OH": [2.012], "H₂O": [2.077]}, "ωB97M-V_chemical_potential_less_that_with_no_outer_waters_kJ_per_mol": -15.3}, {"hydrogen_bonds_given_to_the_outer_waters": 3, "hydrogen_bonds_taken_from_them": 3, "ωB97M-V_charge_on_them_e": 0.03, "B3LYP-D4_bonds_to_the_centre_Å": {"OH": [2.016], "H₂O": [2.082]}, "ωB97M-V_chemical_potential_less_that_with_no_outer_waters_kJ_per_mol": -9.0}], "the_first_cluster's_B3LYP-D4_atoms_Å": "Au 0.000 0.000 0.000; O -2.028 0.161 0.371; O 1.959 -0.296 -0.359; H -2.229 -0.241 1.285; H 2.295 0.426 -0.912; H -2.339 1.118 0.363; O -0.499 -2.981 2.226; H 0.415 -2.952 2.602; H -0.999 -3.681 2.707; O -2.728 -2.144 -1.208; H -1.911 -2.659 -0.983; H -2.601 -1.286 -0.757; O 1.906 -2.734 -1.496; H 1.999 -1.825 -1.099; H 2.646 -3.246 -1.136; O -2.713 2.704 0.346; H -3.208 2.949 -0.451; H -1.824 3.125 0.242; O -2.345 -1.007 2.655; H -3.137 -1.593 2.682; H -1.595 -1.648 2.562; O -0.539 -3.606 -0.465; H 0.326 -3.310 -0.835; H -0.487 -3.399 0.499; O -4.310 -2.962 2.656; H -4.551 -3.128 1.704; H -5.147 -2.915 3.141; O -2.294 -4.674 3.463; H -3.078 -4.138 3.194; H -2.419 -5.535 3.036; O 3.287 -0.691 1.914; H 3.189 0.108 2.452; H 2.799 -0.492 1.063; O -0.115 3.603 0.210; H 0.136 4.052 -0.613; H 0.329 2.739 0.160; O -4.760 -3.426 0.038; H -4.037 -2.941 -0.444; H -5.588 -3.067 -0.316; O 2.086 -2.834 3.109; H 2.168 -2.703 4.066; H 2.519 -2.039 2.703"}], "run_times": ["a search by a learned potential (OrbMol-v2, with a cheap continuum), with single points by B3LYP-D4 in C-PCM water in PySCF, 3 runs (3 to 10 atoms): 18 to 97 s each on 8 vCPUs (AMD EPYC).", "relaxation of the likeliest forms by B3LYP-D4 in C-PCM water, in PySCF, 4 runs (3 to 10 atoms): 17 to 130 s each on 4 vCPUs (AMD EPYC).", "a search by a learned potential (OrbMol-v2, with a cheap continuum), with single points and forces by B3LYP-D4 in C-PCM water in PySCF, 2 runs (9 to 10 atoms): 51 to 154 s each on 8 vCPUs (AMD EPYC).", "vibrations by B3LYP-D4 in C-PCM water, in PySCF, 4 runs (2 to 10 atoms): 5 to 176 s each on 4 vCPUs (AMD EPYC).", "def2-TZVPD single points in PySCF, in four functionals in SMD water, and in ωB97M-V also in C-PCM and a vacuum, 4 runs (2 to 10 atoms): 5 to 147 s each on 4 vCPUs (AMD EPYC).", "a search of outer waters by a learned potential (OrbMol-v2, with a cheap continuum), 6 runs (42 to 46 atoms): 467 to 824 s each on 32 vCPUs (AMD EPYC, Intel Xeon).", "relaxation with outer waters by B3LYP-D4 in C-PCM water, in PySCF, 6 runs (42 to 46 atoms): 263 to 935 s each on 16 vCPUs (AMD EPYC, Intel Xeon).", "vibrations with outer waters by B3LYP-D4 in C-PCM water, in PySCF, 6 runs (42 to 46 atoms): 1,541 to 3,688 s each on 32 vCPUs (AMD EPYC, Intel Xeon).", "def2-TZVPD single points in PySCF, in three functionals in SMD water, 3 runs (46 atoms): 963 to 1,075 s each on 16 vCPUs (AMD EPYC).", "a search for forms with more bound waters by a learned potential (OrbMol-v2, with a cheap continuum), with single points by B3LYP-D4 in C-PCM water in PySCF (9 atoms): 24 s on 8 vCPUs (AMD EPYC).", "def2-TZVPD single points in PySCF, in three functionals in SMD water, 3 runs (42 atoms): 801 to 966 s each on 8 vCPUs (AMD EPYC).", "relaxation by B3LYP-D4 in C-PCM water, in PySCF (2 atoms): 17 s on 4 vCPUs (AMD EPYC)."]}